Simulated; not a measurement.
{"material": "Mo(110) on MoO₂(−101) (tugarinovite structure)", "family": "metal films on metallic oxides", "design": {"metal": "Mo(110)", "substrate": "MoO2(-101)"}, "interface": "Mo(110) on MoO₂(−101) (tugarinovite structure)", "metal_structure": "bcc", "model": "A clean film on a clean face, at 0 K. It is strained to a common cell with at least six of its atoms to a layer, and never to a smaller one or a multiple of that, even where the two lattices match, so it usually meets the face at many different sites. The work of adhesion is the work to part them, or twice the metal's surface energy if that is less. The contact angle follows from it by the Young–Dupré equation.", "method": "r²SCAN+rVV10 with PAW at 450 eV, in the DFT code. The learned potential PET-MAD searched for the face's reconstruction and the film's placing, and DFT relaxed the lowest that it found, with the ceramic's lower half held and the film's outer layers rigid. There is no dipole correction. Each material's crystal and surface energy, and an insulator's band edges, were calculated once beforehand, and aren't among this design's timed runs.", "check_against_measurements": {"summary": "No measurement of wetting was found for these crystals, so the values are unchecked. On insulating oxides and halides, the same method's changes were 0.73 J/m² off, against 0.84 for predicting none.", "properties": {}}, "known_limit": "There is no Hubbard U, and no spin unless the metal is a magnet, so the oxide's metal ions at the cut face may be poorly described.", "work_of_adhesion_J_per_m2": 3.29, "work_to_part_J_per_m2": 3.29, "work_to_part_before_sides_relax_J_per_m2": 5.35, "work_to_part_by_PET_MAD_J_per_m2": 2.36, "given_back_as_sides_relax_J_per_m2": {"film": 0.15, "ceramic": 1.91}, "contact_angle_degrees": 91, "metal_surface_energy_J_per_m2": 3.37, "ceramic_surface_energy_mean_of_both_faces_J_per_m2": 2.04, "first_layer_above_highest_ceramic_atom_angstrom": 1.42, "first_layer_to_nearest_ceramic_atom": {"Mo–O": {"least_angstrom": 2.03, "mean_angstrom": 2.12, "film_atoms": 12, "film_atoms_near_the_least": 12, "near_means_within_angstrom": 0.35}, "Mo–Mo": {"least_angstrom": 2.56, "mean_angstrom": 3.07, "film_atoms": 12, "film_atoms_near_the_least": 6, "near_means_within_angstrom": 0.35}}, "in_the_top_angstrom_of_a_cell_of_the_bare_face": "2 O", "area_angstrom2": 81.1, "film_principal_strains": [0.0213, -0.0525], "angle_as_laid_between_film_shortest_in_plane_bond_and_face_shortest_repeat_degrees": 20.9, "k_mesh": [5, 2, 1], "crystals": ["MoO₂ is indexed in P21/c, with a = 5.522 Å, b = 4.864 Å, c = 5.625 Å, β = 120.2°, as DFT relaxed it. It started from the Materials Project's entry mp-559140, which PET-MAD relaxed first."], "structure_relaxed_by_PET_MAD": {"cell_angstrom": [[-5.561, 0.0, 0.0], [0.0, -14.591, 0.0], [0.0, 0.0, 28.771]], "elements": ["O", "O", "O", "O", "O", "O", "Mo", "Mo", "Mo", "Mo", "Mo", "Mo", "O", "O", "O", "O", "O", "O", "O", "O", "O", "O", "O", "O", "Mo", "Mo", "Mo", "Mo", "Mo", "Mo", "O", "O", "O", "O", "O", "O", "O", "O", "O", "O", "O", "O", "Mo", "Mo", "Mo", "Mo", "Mo", "Mo", "O", "O", "O", "O", "O", "O", "O", "O", "O", "O", "O", "O", "Mo", "Mo", "Mo", "Mo", "Mo", "Mo", "O", "O", "O", "O", "O", "O", "Mo", "Mo", "Mo", "Mo", "Mo", "Mo", "Mo", "Mo", "Mo", "Mo", "Mo", "Mo", "Mo", "Mo", "Mo", "Mo", "Mo", "Mo", "Mo", "Mo", "Mo", "Mo", "Mo", "Mo", "Mo", "Mo", "Mo", "Mo", "Mo", "Mo", "Mo", "Mo", "Mo", "Mo", "Mo", "Mo", "Mo", "Mo", "Mo", "Mo", "Mo", "Mo", "Mo", "Mo", "Mo", "Mo", "Mo", "Mo"], "positions_angstrom": [[-1.455, -4.677, 5.5], [-1.455, -14.404, 5.5], [-1.455, -9.541, 5.5], [-4.354, -5.668, 5.898], [-4.354, -0.804, 5.898], [-4.354, -10.532, 5.898], [-2.845, -9.749, 6.731], [-2.845, -4.885, 6.731], [-2.845, -0.021, 6.731], [-0.232, -4.954, 6.943], [-0.232, -0.09, 6.943], [-0.232, -9.817, 6.943], [-4.331, -8.696, 7.688], [-4.331, -3.832, 7.688], [-4.331, -13.559, 7.688], [-1.591, -8.664, 7.896], [-1.591, -3.801, 7.896], [-1.591, -13.528, 7.896], [-2.921, -6.21, 8.111], [-2.921, -1.346, 8.111], [-2.921, -11.074, 8.111], [-0.251, -6.343, 8.22], [-0.251, -1.479, 8.22], [-0.251, -11.206, 8.22], [-4.225, -7.294, 9.199], [-4.225, -2.431, 9.199], [-4.225, -12.158, 9.199], [-1.755, -7.274, 9.308], [-1.755, -2.411, 9.308], [-1.755, -12.138, 9.308], [-0.179, -8.248, 10.226], [-0.179, -3.384, 10.226], [-0.179, -13.112, 10.226], [-3.039, -8.349, 10.389], [-3.039, -3.485, 10.389], [-3.039, -13.213, 10.389], [-4.377, -5.917, 10.517], [-4.377, -1.054, 10.517], [-4.377, -10.781, 10.517], [-1.688, -5.828, 10.693], [-1.626, -0.97, 10.704], [-1.646, -10.702, 10.707], [-0.092, -9.68, 11.604], [-0.142, -4.804, 11.592], [-0.061, -14.539, 11.626], [-3.219, -4.884, 11.744], [-3.14, -14.626, 11.745], [-3.172, -9.742, 11.738], [-1.628, -8.729, 12.593], [-1.646, -3.856, 12.617], [-1.547, -13.597, 12.663], [-4.48, -8.596, 12.734], [-4.496, -3.775, 12.758], [-4.368, -13.483, 12.763], [-0.419, -6.146, 13.034], [-0.248, -1.312, 13.08], [-0.075, -11.036, 13.113], [-3.244, -6.241, 13.207], [-3.082, -1.419, 13.206], [-2.87, -11.13, 13.209], [-1.752, -7.32, 14.002], [-1.557, -2.478, 14.075], [-1.284, -12.239, 14.101], [-4.826, -7.277, 14.167], [-4.599, -2.452, 14.177], [-4.316, -12.138, 14.169], [-3.277, -8.458, 14.955], [-3.056, -3.732, 14.976], [-2.746, -13.576, 15.077], [-0.551, -8.649, 14.972], [-0.382, -3.895, 15.112], [0.036, -13.651, 15.108], [-5.886, -16.979, 16.549], [-6.894, -14.652, 16.436], [-3.096, -16.968, 16.507], [-4.075, -14.653, 16.432], [-5.232, -12.195, 16.614], [-5.887, -9.839, 16.588], [-6.52, -7.259, 16.528], [-7.993, -12.15, 16.55], [-3.13, -9.797, 16.545], [-3.756, -7.227, 16.593], [-4.781, -19.514, 16.549], [-7.555, -19.486, 16.446], [-6.725, -18.269, 18.762], [-7.682, -15.839, 18.791], [-3.923, -18.262, 18.757], [-4.896, -15.84, 18.791], [-5.893, -13.45, 18.798], [-6.81, -10.985, 18.82], [-7.646, -8.547, 18.778], [-3.105, -13.44, 18.775], [-4.02, -10.989, 18.808], [-4.866, -8.54, 18.771], [-5.728, -6.086, 18.774], [-2.938, -6.093, 18.789], [-5.819, -17.062, 21.048], [-6.746, -14.63, 21.048], [-3.039, -17.062, 21.048], [-3.965, -14.63, 21.048], [-4.892, -12.199, 21.048], [-5.819, -9.767, 21.048], [-6.746, -7.335, 21.048], [-7.672, -12.199, 21.048], [-3.039, -9.767, 21.048], [-3.965, -7.335, 21.048], [-4.892, -19.494, 21.048], [-7.672, -19.494, 21.048], [-6.746, -18.278, 23.271], [-7.673, -15.846, 23.271], [-3.965, -18.278, 23.271], [-4.892, -15.846, 23.271], [-5.819, -13.414, 23.271], [-6.746, -10.983, 23.271], [-7.673, -8.551, 23.271], [-3.039, -13.414, 23.271], [-3.965, -10.983, 23.271], [-4.892, -8.551, 23.271], [-5.819, -6.119, 23.271], [-3.039, -6.119, 23.271]]}, "structure_relaxed_by_DFT": {"cell_angstrom": [[-5.561, 0.0, 0.0], [0.0, -14.591, 0.0], [0.0, 0.0, 28.771]], "elements": ["O", "O", "O", "O", "O", "O", "Mo", "Mo", "Mo", "Mo", "Mo", "Mo", "O", "O", "O", "O", "O", "O", "O", "O", "O", "O", "O", "O", "Mo", "Mo", "Mo", "Mo", "Mo", "Mo", "O", "O", "O", "O", "O", "O", "O", "O", "O", "O", "O", "O", "Mo", "Mo", "Mo", "Mo", "Mo", "Mo", "O", "O", "O", "O", "O", "O", "O", "O", "O", "O", "O", "O", "Mo", "Mo", "Mo", "Mo", "Mo", "Mo", "O", "O", "O", "O", "O", "O", "Mo", "Mo", "Mo", "Mo", "Mo", "Mo", "Mo", "Mo", "Mo", "Mo", "Mo", "Mo", "Mo", "Mo", "Mo", "Mo", "Mo", "Mo", "Mo", "Mo", "Mo", "Mo", "Mo", "Mo", "Mo", "Mo", "Mo", "Mo", "Mo", "Mo", "Mo", "Mo", "Mo", "Mo", "Mo", "Mo", "Mo", "Mo", "Mo", "Mo", "Mo", "Mo", "Mo", "Mo", "Mo", "Mo", "Mo", "Mo"], "positions_angstrom": [[-1.455, -4.677, 5.5], [-1.455, -14.404, 5.5], [-1.455, -9.541, 5.5], [-4.354, -5.668, 5.898], [-4.354, -0.804, 5.898], [-4.354, -10.532, 5.898], [-2.845, -9.749, 6.731], [-2.845, -4.885, 6.731], [-2.845, -0.021, 6.731], [-0.232, -4.954, 6.943], [-0.232, -0.09, 6.943], [-0.232, -9.817, 6.943], [-4.331, -8.696, 7.688], [-4.331, -3.832, 7.688], [-4.331, -13.559, 7.688], [-1.591, -8.664, 7.896], [-1.591, -3.801, 7.896], [-1.591, -13.528, 7.896], [-2.921, -6.21, 8.111], [-2.921, -1.346, 8.111], [-2.921, -11.074, 8.111], [-0.251, -6.343, 8.22], [-0.251, -1.479, 8.22], [-0.251, -11.206, 8.22], [-4.225, -7.294, 9.199], [-4.225, -2.431, 9.199], [-4.225, -12.158, 9.199], [-1.755, -7.274, 9.308], [-1.755, -2.411, 9.308], [-1.755, -12.138, 9.308], [-0.179, -8.248, 10.226], [-0.179, -3.384, 10.226], [-0.179, -13.112, 10.226], [-3.039, -8.349, 10.389], [-3.039, -3.485, 10.389], [-3.039, -13.213, 10.389], [-4.377, -5.917, 10.517], [-4.377, -1.054, 10.517], [-4.377, -10.781, 10.517], [-1.695, -5.831, 10.695], [-1.643, -0.974, 10.706], [-1.642, -10.706, 10.708], [-0.093, -9.691, 11.606], [-0.14, -4.81, 11.584], [-0.072, -14.544, 11.617], [-3.214, -4.876, 11.736], [-3.148, -14.623, 11.734], [-3.167, -9.741, 11.726], [-1.626, -8.743, 12.584], [-1.655, -3.862, 12.613], [-1.573, -13.616, 12.65], [-4.463, -8.596, 12.722], [-4.494, -3.753, 12.733], [-4.392, -13.475, 12.742], [-0.403, -6.136, 13.013], [-0.257, -1.307, 13.061], [-0.072, -11.03, 13.114], [-3.243, -6.244, 13.182], [-3.095, -1.426, 13.174], [-2.884, -11.149, 13.169], [-1.72, -7.29, 13.973], [-1.574, -2.459, 14.056], [-1.315, -12.234, 14.074], [-4.826, -7.277, 14.124], [-4.644, -2.449, 14.15], [-4.344, -12.134, 14.145], [-3.268, -8.395, 14.942], [-3.05, -3.669, 14.919], [-2.692, -13.6, 15.073], [-0.558, -8.66, 14.936], [-0.382, -3.89, 15.116], [0.079, -13.662, 15.107], [-5.882, -16.975, 16.579], [-6.858, -14.582, 16.473], [-3.113, -16.927, 16.5], [-4.032, -14.591, 16.441], [-5.141, -12.147, 16.582], [-5.86, -9.78, 16.609], [-6.615, -7.248, 16.493], [-7.913, -12.091, 16.506], [-3.117, -9.732, 16.557], [-3.89, -7.235, 16.605], [-4.806, -19.47, 16.601], [-7.637, -19.437, 16.441], [-6.774, -18.236, 18.75], [-7.694, -15.81, 18.785], [-3.968, -18.235, 18.753], [-4.911, -15.807, 18.788], [-5.905, -13.395, 18.76], [-6.795, -10.956, 18.8], [-7.676, -8.525, 18.778], [-3.122, -13.389, 18.751], [-4.002, -10.953, 18.795], [-4.904, -8.515, 18.781], [-5.778, -6.068, 18.764], [-2.97, -6.087, 18.784], [-5.833, -17.034, 21.031], [-6.76, -14.602, 21.031], [-3.052, -17.034, 21.031], [-3.979, -14.602, 21.031], [-4.906, -12.17, 21.031], [-5.833, -9.738, 21.031], [-6.76, -7.306, 21.031], [-7.686, -12.17, 21.031], [-3.052, -9.738, 21.031], [-3.979, -7.306, 21.031], [-4.906, -19.466, 21.031], [-7.686, -19.466, 21.031], [-6.76, -18.25, 23.253], [-7.686, -15.818, 23.253], [-3.979, -18.25, 23.253], [-4.906, -15.818, 23.253], [-5.833, -13.386, 23.253], [-6.76, -10.954, 23.253], [-7.686, -8.522, 23.253], [-3.053, -13.386, 23.253], [-3.979, -10.954, 23.253], [-4.906, -8.522, 23.253], [-5.833, -6.091, 23.253], [-3.053, -6.091, 23.253]]}, "run_times": ["search of a film's placings with PET-MAD (120 atoms): 155 s on 16 vCPUs (Intel Xeon).", "r²SCAN+rVV10 relaxation of a slab, 6 runs (48 to 120 atoms): 44 to 696 s each on 16 vCPUs (AMD EPYC, Intel Xeon)."]}